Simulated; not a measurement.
{"formula": "ZnInGaSe4", "space_group": "I-4", "property": "large polarons", "method": {"name": "r²SCAN+rVV10, by Fröhlich's model and Feynman's solution of it, from the band masses, the Born charges and the vibrations at Γ, with the response to a field in r²SCAN", "program": "dft", "known_error": "In our tests on six simple semiconductors and halides, the electrons' coupling lay within 20% of the value that follows from measurements in five (listed by Devreese, arXiv:cond-mat/0004497) and was half of it in CuCl (whose measured phonon we took from memory), and holes, edges of d or f bands and compounds of Pb, Bi or Po weren't tested."}, "notes": ["Spin–orbit coupling is left out. Where an edge is made of the levels of In or Se, other than s levels, it can change that carrier's mass severalfold, and the other values change with the mass.", "Masses are in electron masses, at the polar phonons' energy from each band edge, and α is the Fröhlich coupling. The model leaves out short-range forces, which can trap a carrier whatever its α.", "The remaining notes are on the crystal's structure and ground state.", "The gap in r²SCAN+rVV10 is typically 20 to 30% too narrow, by our tests."], "structure": {"cell": {"a": 5.556, "c": 11.401}, "sites": [["Zn", "2a", 0, 0, 0], ["In", "2c", 0, 0.5, 0.25], ["Ga", "2b", 0, 0, 0.5], ["Se", "8g", 0.2193, 0.2733, 0.6261]], "relaxed_in": "r²SCAN+rVV10", "starting_structure": "a calculated one, made by putting other elements into a structure from the Materials Project or the Crystallography Open Database and relaxing it with the learned potential PET-OMat"}, "values": {"electron_frohlich_coupling": 0.393, "electron_polaron_binding_meV": 11, "electron_polaron_mass_m_e": 0.16, "hole_frohlich_coupling": 0.826, "hole_polaron_binding_meV": 23, "hole_polaron_mass_m_e": 0.71, "mean_longitudinal_polar_phonon_meV": 28}, "ground_state": {"method": "r²SCAN+rVV10", "program": "dft", "energy_above_hull_meV_per_atom": 3, "magnetic_order": "none"}, "notes_on_the_results": {"notes": ["ε∞ is 6.92 and ε₀ is 10.1, and 1/ε∞ − 1/ε₀, as a mean over directions, is 0.0453. The longitudinal polar modes that screen most lie between 14 and 33 meV.", "Electrons, at Γ: the conductivity mass is 0.15, and α uses ⟨√m⟩² = 0.15. Summed over the polar modes, α is 0.39, and with a mean phonon of 28 meV the length √(ħ/2mω) is 30.5 Å. The polaron is bound by 10.9 meV, and its mass is 0.16.", "Holes, at Γ: the conductivity mass is 0.58, and α uses ⟨√m⟩² = 0.66, over 2 bands. Summed over the polar modes, α is 0.83, and with a mean phonon of 28 meV the length √(ħ/2mω) is 14.5 Å. The polaron is bound by 23.0 meV, and its mass is 0.71. With the band's anisotropy, the coupling adds to the polaron's mass, to first order, as α = 1.13 would in a round band. By direction and band, the masses run from about 0.12 to 6.8 or more, so one mass stands for them only roughly. The band is no ellipsoid, and by a rough estimate its warping could change the polaron's mass by a tenth to a fifth.", "Each band within 0.12 eV of an edge is calculated out to 0.4 Å⁻¹ from it, and interpolated smoothly between the calculated directions. The conductivity mass is from the carriers' mean squared speed in those bands, by Boltzmann's weights. Their kT is set to two fifths of the phonons' energy, so that a parabolic band's current would be carried at that energy.", "For the coupling and the range of masses, a band is taken as a parabola in each direction, which understates α and the polaron's mass where it flattens further out. Where it doesn't reach the phonons' energy, the parabola is fitted where it comes nearest to that, and is rough. In the coupling, a split-off band counts by its Boltzmann factor at 300 K, or is left out if it's over 0.04 eV away and flat in some direction. A polaron's mass is the conductivity mass times the factor that Feynman's whole solution gives for the ellipsoid that best fits its band."]}, "run_times": {"this_property": ["r²SCAN+rVV10 finite-difference Γ-point phonons with their ground state (7 atoms, 75 k-points): 38 s on 16 vCPUs (AMD EPYC).", "r²SCAN DFPT permittivity and Born charges with their ground state (7 atoms, 75 k-points, 6×6×6 k-mesh for the density and further k-points of its own for the field's response): 24 s on 16 vCPUs (AMD EPYC).", "r²SCAN+rVV10 single point with band energies (7 atoms, 4×4×4 k-mesh, bands at 49 k-points): 12 s on 4 vCPUs (Intel Xeon).", "r²SCAN+rVV10 single point with band energies (7 atoms, 4×4×4 k-mesh, bands at 169 k-points): 75 s on 4 vCPUs (Intel Xeon).", "Together these used 22 vCPU-minutes."]}}